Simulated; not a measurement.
{"series": "added X (3.6 per nm², or 1/4 for each (1×1) cell of the unreconstructed face), on bare Al(111)", "what_changes": "the halogen X", "about": "These values are gathered from the members' own records, and the series may have further members that aren't given here. A pair of members is compared in the methods that have both. The methods disagree on it if two put it in opposite orders, each by more than any stated margin, and it's otherwise too close to tell if one is within that margin. Signs are counted likewise. A percentage is null where the mean size is within the margin. Agreement between methods doesn't show that they're right.", "quantities": [{"quantity": "the mean energy of 1/2 X₂(g) → X(surface), in eV", "methods_and_checks": ["r²SCAN+rVV10, on the lowest structures that a search on learned potentials and DFT's relaxations found. A mean or a change counts from the starting surface. RPBE and rev-vdW-DF2 are single points on the r²SCAN+rVV10 structures and lattice, and of those only rev-vdW-DF2 has dispersion. The cell keeps the untreated lattice, so a modified layer can be strained. Energies have no zero-point, thermal or spin–orbit terms, and none is a barrier. Against measurements, r²SCAN+rVV10 overbound atoms on metals by a mean 12% of their bonds (28% for halogens), where RPBE erred by 5%, and its shifts of levels were off by 38%. Both missed our marks."], "members": [{"member": "F", "note": "Back bonds broken in the cell: 7. Added atoms that lie beneath a neighbour: 0. Atoms other than H, N, O, S and halogens that lie over 1.2 Å from the starting places that they best match: 1 Al (up to 3.7 Å; 1 lifted by over 1.5 Å, and at most 2.2). New bonds among the surface's own atoms: 1 Al–Al.", "r²SCAN+rVV10": -4.39, "RPBE": -3.92, "rev-vdW-DF2": -4.24}, {"member": "Cl", "note": "Back bonds broken in the cell: 7. Added atoms that lie beneath a neighbour: 0. Atoms other than H, N, O, S and halogens that lie over 1.2 Å from the starting places that they best match: 1 Al (up to 2.4 Å; 1 lifted by over 1.5 Å, and at most 2.0).", "r²SCAN+rVV10": -2.19, "RPBE": -1.79, "rev-vdW-DF2": -2.1}, {"member": "Br", "note": "The added atoms lie on the surface, and break none of its back bonds.", "r²SCAN+rVV10": -1.86, "RPBE": -1.46, "rev-vdW-DF2": -1.77}, {"member": "I", "note": "The added atoms lie on the surface, and break none of its back bonds.", "r²SCAN+rVV10": -1.47, "RPBE": -1.02, "rev-vdW-DF2": -1.4}], "agreement": {"margin": 0.03, "all methods": {"on_each_member's_sign": {"agree": 4, "disagree": 0}, "on_each_pair's_order": {"agree": 6, "disagree": 0}}, "RPBE against r²SCAN+rVV10": {"on_each_member's_sign": {"agree": 4, "disagree": 0}, "on_each_pair's_order": {"agree": 6, "disagree": 0}, "mean_difference": 0.43, "mean_absolute_difference_as_percent_of_the_mean_size": 17.4, "mean_absolute_difference_in_changes_between_members_as_percent_of_their_mean_size": 2.9}, "rev-vdW-DF2 against r²SCAN+rVV10": {"on_each_member's_sign": {"agree": 4, "disagree": 0}, "on_each_pair's_order": {"agree": 6, "disagree": 0}, "mean_difference": 0.1, "mean_absolute_difference_as_percent_of_the_mean_size": 4.0, "mean_absolute_difference_in_changes_between_members_as_percent_of_their_mean_size": 2.6}}}, {"quantity": "the change of the work function, in eV", "methods_and_checks": [{"for": ["F", "Cl"], "about": "r²SCAN+rVV10, on the lowest structures that a search on learned potentials and DFT's relaxations found. A mean or a change counts from the starting surface. RPBE and rev-vdW-DF2 are single points on the r²SCAN+rVV10 structures and lattice, and of those only rev-vdW-DF2 has dispersion. The cell keeps the untreated lattice, so a modified layer can be strained. Energies have no zero-point, thermal or spin–orbit terms, and none is a barrier. Against measurements, r²SCAN+rVV10 overbound atoms on metals by a mean 12% of their bonds (28% for halogens), where RPBE erred by 5%, and its shifts of levels were off by 38%. Both missed our marks. A rebuilt layer's shift of levels depends on the structure that its search ended in, which all the methods share. In 76 such layers a second search moved it by a mean 22% (0.24 eV) in r²SCAN+rVV10, and by up to 2 eV, with a change of sign. It moved 78 plain overlayers' shifts by a mean 4%, and seven of those by 0.05 to 0.5 eV."}, {"for": ["Br", "I"], "about": "r²SCAN+rVV10, on the lowest structures that a search on learned potentials and DFT's relaxations found. A mean or a change counts from the starting surface. RPBE and rev-vdW-DF2 are single points on the r²SCAN+rVV10 structures and lattice, and of those only rev-vdW-DF2 has dispersion. The cell keeps the untreated lattice, so a modified layer can be strained. Energies have no zero-point, thermal or spin–orbit terms, and none is a barrier. Against measurements, r²SCAN+rVV10 overbound atoms on metals by a mean 12% of their bonds (28% for halogens), where RPBE erred by 5%, and its shifts of levels were off by 38%. Both missed our marks."}], "members": [{"member": "F", "r²SCAN+rVV10": 0.73, "RPBE": 0.74, "rev-vdW-DF2": 0.76}, {"member": "Cl", "r²SCAN+rVV10": 0.82, "RPBE": 0.84, "rev-vdW-DF2": 0.85}, {"member": "Br", "r²SCAN+rVV10": 1.38, "RPBE": 1.34, "rev-vdW-DF2": 1.35}, {"member": "I", "r²SCAN+rVV10": 0.45, "RPBE": 0.47, "rev-vdW-DF2": 0.52}], "agreement": {"margin": 0.03, "all methods": {"on_each_member's_sign": {"agree": 4, "disagree": 0}, "on_each_pair's_order": {"agree": 6, "disagree": 0}}, "RPBE against r²SCAN+rVV10": {"on_each_member's_sign": {"agree": 4, "disagree": 0}, "on_each_pair's_order": {"agree": 6, "disagree": 0}, "mean_difference": 0.0025, "mean_absolute_difference_as_percent_of_the_mean_size": 2.7, "mean_absolute_difference_in_changes_between_members_as_percent_of_their_mean_size": 6.6}, "rev-vdW-DF2 against r²SCAN+rVV10": {"on_each_member's_sign": {"agree": 4, "disagree": 0}, "on_each_pair's_order": {"agree": 6, "disagree": 0}, "mean_difference": 0.025, "mean_absolute_difference_as_percent_of_the_mean_size": 4.7, "mean_absolute_difference_in_changes_between_members_as_percent_of_their_mean_size": 10.4}}}, {"quantity": "the energy to take off AlX(g), in eV", "methods_and_checks": ["r²SCAN+rVV10. Each value is one local removal from the lowest structure that a search found, with ligands from within 5 Å. What stays behind was only relaxed, so a value is an upper bound, and can jump by several eV between members with the atom that was within reach and how well its hole heals. All the methods share those structures, so their agreement doesn't make such a jump a trend in etching. None has been checked against a measurement. RPBE and rev-vdW-DF2 are single points on the r²SCAN+rVV10 structures and lattice, and of those only rev-vdW-DF2 has dispersion. The cell keeps the untreated lattice, so a modified layer can be strained. Energies have no zero-point, thermal or spin–orbit terms, and none is a barrier."], "members": [{"member": "F", "note": "Bonds cut: 3 Al–Al and 3 Al–F. It had 1 of its 1 ligand already.", "r²SCAN+rVV10": 2.47, "RPBE": 1.64, "rev-vdW-DF2": 1.9}, {"member": "Cl", "note": "Bonds cut: 2 Al–Al and 2 Al–Cl. It had 1 of its 1 ligand already.", "r²SCAN+rVV10": 2.06, "RPBE": 1.47, "rev-vdW-DF2": 1.75}, {"member": "Br", "note": "Bonds cut: 9 Al–Al and 1 Al–Br. It had none of its 1 ligand, and took 1 from other atoms. With the rest in its lowest known form it would be 2.22 eV in r²SCAN+rVV10.", "r²SCAN+rVV10": 2.34, "RPBE": 1.58, "rev-vdW-DF2": 1.9}, {"member": "I", "note": "Bonds cut: 9 Al–Al and 2 Al–I. It had none of its 1 ligand, and took 1 from other atoms.", "r²SCAN+rVV10": 2.93, "RPBE": 1.9, "rev-vdW-DF2": 2.35}], "agreement": {"margin": 0.03, "all methods": {"on_each_member's_sign": {"agree": 4, "disagree": 0}, "on_each_pair's_order": {"agree": 5, "disagree": 0, "too_close_to_tell": 1}}, "RPBE against r²SCAN+rVV10": {"on_each_member's_sign": {"agree": 4, "disagree": 0}, "on_each_pair's_order": {"agree": 6, "disagree": 0}, "mean_difference": -0.803, "mean_absolute_difference_as_percent_of_the_mean_size": 32.8, "mean_absolute_difference_in_changes_between_members_as_percent_of_their_mean_size": 50.7}, "rev-vdW-DF2 against r²SCAN+rVV10": {"on_each_member's_sign": {"agree": 4, "disagree": 0}, "on_each_pair's_order": {"agree": 5, "disagree": 0, "too_close_to_tell": 1}, "mean_difference": -0.475, "mean_absolute_difference_as_percent_of_the_mean_size": 19.4, "mean_absolute_difference_in_changes_between_members_as_percent_of_their_mean_size": 34.3}}}, {"quantity": "the energy to take off AlX₃(g), in eV", "methods_and_checks": ["r²SCAN+rVV10. Each value is one local removal from the lowest structure that a search found, with ligands from within 5 Å. What stays behind was only relaxed, so a value is an upper bound, and can jump by several eV between members with the atom that was within reach and how well its hole heals. All the methods share those structures, so their agreement doesn't make such a jump a trend in etching. None has been checked against a measurement. RPBE and rev-vdW-DF2 are single points on the r²SCAN+rVV10 structures and lattice, and of those only rev-vdW-DF2 has dispersion. The cell keeps the untreated lattice, so a modified layer can be strained. Energies have no zero-point, thermal or spin–orbit terms, and none is a barrier."], "members": [{"member": "F", "note": "Bonds cut: 3 Al–Al and 2 Al–F. It had 3 of its 3 ligands already.", "r²SCAN+rVV10": 1.59, "RPBE": 0.74, "rev-vdW-DF2": 1.34}, {"member": "Cl", "note": "Bonds cut: 9 Al–Al and 5 Al–Cl. It had none of its 3 ligands, and took 3 from other atoms.", "r²SCAN+rVV10": 1.24, "RPBE": 0.35, "rev-vdW-DF2": 1.2}, {"member": "I", "note": "Bonds cut: 9 Al–Al and 6 Al–I. It had none of its 3 ligands, and took 3 from other atoms.", "r²SCAN+rVV10": 2.09, "RPBE": 0.84, "rev-vdW-DF2": 1.95}], "agreement": {"margin": 0.03, "all methods": {"on_each_member's_sign": {"agree": 3, "disagree": 0}, "on_each_pair's_order": {"agree": 3, "disagree": 0}}, "RPBE against r²SCAN+rVV10": {"on_each_member's_sign": {"agree": 3, "disagree": 0}, "on_each_pair's_order": {"agree": 3, "disagree": 0}, "mean_difference": -0.997, "mean_absolute_difference_as_percent_of_the_mean_size": 60.8, "mean_absolute_difference_in_changes_between_members_as_percent_of_their_mean_size": 47.1}, "rev-vdW-DF2 against r²SCAN+rVV10": {"on_each_member's_sign": {"agree": 3, "disagree": 0}, "on_each_pair's_order": {"agree": 3, "disagree": 0}, "mean_difference": -0.143, "mean_absolute_difference_as_percent_of_the_mean_size": 8.7, "mean_absolute_difference_in_changes_between_members_as_percent_of_their_mean_size": 24.7}}}]}